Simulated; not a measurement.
{"formula": "Ca2GeS4", "space_group": "Pnma", "property": "band gap", "method": {"name": "HSE06, without phonons or spin–orbit coupling, but for the values that name the coupling", "program": "dft", "known_error": "In our tests on 150 semiconductors to which it gave 1 to 4 eV, HSE06 missed the measured gap by 0.3 eV on average, and was up to about 1 eV too narrow in ionic ones."}, "notes": ["HSE06's band edges were sought on its k-mesh, at points where the ground state's bands lie at or near their edges, and where its own levels pointed to a narrower gap. So a place that symmetry doesn't fix is usually taken from those bands, and is only rough.", "Coordinates of k are in the reciprocal axes of the conventional cell."], "caution": "The crystal's structure or ground state is in some doubt; see the notes after the results.", "structure": {"cell": {"a": 13.603, "b": 8.171, "c": 6.305}, "sites": [["Ca", "4a", 0, 0, 0], ["Ca", "4c", 0.2268, 0.25, 0.4825], ["Ge", "4c", 0.4069, 0.25, 0.9074], ["S", "4c", 0.0582, 0.25, 0.7296], ["S", "4c", 0.4076, 0.25, 0.2554], ["S", "8d", 0.169, 0.5368, 0.2601]], "relaxed_in": "r²SCAN+rVV10", "starting_structure": "a calculated one from the Materials Project"}, "values": {"band_gap_eV": 3.71, "gap_type": "indirect", "valence_top_at": "Γ", "conduction_bottom_at": "near k = (0, 0, 0.43)", "least_direct_gap_eV": 3.75, "least_direct_gap_at": "near k = (0, 0, 0.43)", "band_gap_with_spin_orbit_eV": 3.69}, "ground_state": {"method": "r²SCAN+rVV10", "program": "dft", "energy_above_hull_meV_per_atom": 0, "band_gap_eV": 2.95, "magnetic_order": "none"}, "notes_on_the_results": {"notes": ["The gap with spin–orbit coupling is HSE06's, less the 0.02 eV that the coupling takes from the gap in r²SCAN on this structure.", "The remaining notes are on the crystal's structure and ground state.", "Learned potentials relaxed some other structures of this formula and put them higher, and DFT didn't calculate them, so one may still be lower."]}, "run_times": {"this_property": ["HSE06 single point with band energies (28 atoms, 18 k-points, bands at 2 k-points): 36 s on 32 vCPUs (AMD EPYC).", "r²SCAN single point (28 atoms, 18 k-points): 13 s on 4 vCPUs (AMD EPYC).", "r²SCAN single point (28 atoms, 60 k-points): 9 s on 16 vCPUs (AMD EPYC).", "r²SCAN single point with band energies, 3 runs (28 atoms, 18 k-points): from 13 s (bands at 24 k-points) to 29 s (bands at 81 k-points) on 16 vCPUs (AMD EPYC), summing to 68 s.", "r²SCAN+SOC single point with band energies (28 atoms, 18 k-points, with a search for the band edges over many further k-points): 35 s on 16 vCPUs (AMD EPYC).", "Together these used 50 vCPU-minutes.", "Of these, the runs added for a study of the band edges with spin–orbit coupling (methods run: r²SCAN, r²SCAN+SOC) used 31 vCPU-minutes.", "A calculation may also rest on runs that weren't added for it."]}}